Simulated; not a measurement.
{"formula": "Tl2HgPdF6", "space_group": "Fm-3m", "property": "refractive index and optical absorption", "method": {"name": "r²SCAN by independent particles, moved to HSE06's gap, without excitons, local fields, phonons or spin–orbit coupling", "program": "dft", "known_error": "We have no test on magnets, and in our tests on 54 other crystals with direct gaps over 1.2 eV, it missed the refractive index measured below the gap by 3% on average."}, "notes": ["Spin–orbit coupling, which is left out, may change the gap and this spectrum.", "The onsets share the error of HSE06's gap. In our one test on a magnet of a 4d or 5d metal HSE06's gap was about 2 eV wider than the measured one, and in 44 magnetic insulators of 3d metals it missed by 0.7 eV on average.", "The remaining notes are on the crystal's structure and ground state.", "r²SCAN can choose the wrong magnetic order, or give one to a crystal that really has none."], "caution": "Some of these results are doubtful; see the notes after them.", "values": {"refractive_index_at_long_wavelengths": 1.97, "electronic_permittivity": 3.87, "refractive_index_at_589_nm": 2.09, "abbe_number": null, "onset_of_direct_absorption_at_1_per_μm_eV": 2.65, "onset_above_band_gap_eV": 0.46, "onset_of_direct_absorption_at_10_per_μm_eV": 3.06, "direct_absorption_at_589_nm_per_μm": 0, "efficiency_of_an_ideal_solar_cell_0.5_μm_thick_by_direct_absorption_percent": 7.6}, "structure": {"cell": {"a": 8.831}, "sites": [["Tl", "8c", 0.25, 0.25, 0.25], ["Hg", "4a", 0, 0, 0], ["Pd", "4b", 0.5, 0.5, 0.5], ["F", "24e", 0.2573, 0, 0]], "relaxed_in": "r²SCAN", "starting_structure": "a calculated one from the Open Quantum Materials Database"}, "ground_state": {"method": "r²SCAN", "program": "dft", "energy_above_hull_meV_per_atom": 37, "magnetic_order": "antiferromagnetic"}, "notes_on_the_results": {"notes": ["Every transition is moved up by 1.44 eV, which makes the least direct gap 2.65 eV, as in HSE06. The band gap in HSE06 is 2.18 eV, and without phonons nothing is absorbed between the two.", "The transition across r²SCAN's least direct gap is weak: its Kane energy 2|p|²/m is 0.92 eV, as a mean over polarisations. The first transition at that point whose mean Kane energy is 1 eV or more lies 1.54 eV higher.", "Some polarisation reaches 1 per μm at 2.65 eV, and at 2.83 eV all of them do, a spread of 0.19 eV.", "Up to 10 eV, the mean ε₂, smoothed by 0.1 eV, has 6 peaks, of which the lowest in energy and the most prominent are 4.6 at 3.6 eV, 3.3 at 5.5 eV, 2.9 at 6.7 eV and 3.7 at 7.7 eV.", "The mean index rises by 0.1792 from 656 to 486 nm, for an Abbe number of 6.1, which doesn't count, since the crystal absorbs at or near those wavelengths.", "Sunlight (AM1.5G) offers 10.9 mA/cm² above the band gap of 2.18 eV, of which a film 500 nm thick on a mirror, with no reflection at its front, absorbs 4.4 by direct transitions. With only the radiative loss of a perfect absorber with that gap, a film's efficiency would be 7.6%. With so indirect a gap a real film also absorbs with a phonon's help, as silicon does, and could be far more efficient. That is as uncertain as the absorption near the edge.", "The shift exceeds the gap that it corrects, so the strength of the absorption near the edge is uncertain. Where that absorption is strong, the index is uncertain too, even at long wavelengths. In a magnet one shift for all transitions is crude, and those within an ion's own shell, which colour many such crystals, are missing. Its magnetic order, with its orbitals, has less symmetry than the given structure, and so adds to any difference between polarisations. Domains, or warmth, would average that part out. With Tl, spin–orbit coupling could lower the edge by anything from almost nothing to about 1.2 eV, and no value from this spectrum is corrected for that. If p, d or f levels of Tl and Hg form a band edge, spin–orbit coupling mixes them, which can brighten a weak or forbidden transition, though not one that parity forbids, and can shrink the spread between polarisations.", "The order of its spins splits polarisations that the given structure makes alike, so the spread of the onsets is unsure, and the birefringence may owe something to that order.", "The remaining notes are on the crystal's structure and ground state.", "In its magnetic order, a distortion strains the crystal by up to 0.5%, which is averaged out in the structure that is given.", "Without a U, the gap in r²SCAN of a compound with moments on an open d shell can be several times too narrow."]}, "run_times": {"this_property": ["HSE06 single point with band energies (20 atoms, 32 k-points, bands at 1 k-point, spin-polarised): 48 s on 16 vCPUs (Intel Xeon).", "r²SCAN single point with independent-particle optics (20 atoms, 108 k-points, 186 bands, k·p interpolation between the k-points, spin-polarised): 67 s on 16 vCPUs (Intel Xeon).", "r²SCAN single point with independent-particle optics (20 atoms, 108 k-points, 1 k-point for the optics, 38 empty bands, spin-polarised): 16 s on 16 vCPUs (Intel Xeon).", "Together these used 35 vCPU-minutes."]}}